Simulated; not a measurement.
{"formula": "CaNi3(CO3)4", "space_group": "R32", "property": "orbital make-up of the electronic states", "method": {"name": "r²SCAN+U (U = 2.4 eV on Ni), with Löwdin's projections of the states", "program": "our DFT code", "known_error": "In our tests on eleven compounds of Cr to Ni, VASP's U, which acts on other orbitals than our DFT code's, gave the d states 1 to 9 points more of the valence edge, in one made the lowest empty state another band's, and moved the d states' centre up by up to 0.4 eV and the anion's p down by up to 0.6 in the five where those were compared, while another choice of orbitals often changes a share by 10 to 60% of itself."}, "notes": ["Our DFT code projects the states on free atoms' orbitals, made orthogonal by Löwdin's method, and our own script averages over energy, so counts and shares are approximate.", "A shell's centre is the mean energy of the middle 80% of its filled states, over all its element's atoms, and its marks are the means around their 10% and 90% points. Its count includes its share of the bonds, so a formally empty shell has one too.", "What a shell has below the lowest energy that is counted, as in the 2s bands of N, O and F, is left out, so its count can be short.", "Energies are from the valence-band top, and states are counted down to −12 eV. A shell may have gaps between its marks, so its centre is a mean and needn't be a level. Weight in a distant band can pull a mark far out, and the centre too.", "The U lowers the filled states of the shell that it acts on and raises the empty ones, so these figures depend on its size.", "The shares of the highest filled and the lowest empty state are means over any states that are degenerate with them. Those within 0.3 eV can differ, since a flatter band nearby can outweigh that state.", "The rest of the states lies in shells that aren't named, such as most elements' outer s, or in no orbital, as between the atoms. Most metals' empty p shells aren't projected on, so their neighbours' counts and shares take in part of that weight.", "The empty d shell of Ca is projected on for the shares, and not for the counts.", "The d shell of Ca is wide enough to take in part of the neighbours' states, so its weight in the filled states can be too high.", "The remaining notes are on the crystal's structure and ground state.", "In our tests on oxides of divalent Mn or Ni, the gap in r²SCAN with a U was mostly too narrow, by up to 1.8 eV.", "r²SCAN+U can choose the wrong magnetic order, or give one to a crystal that really has none."], "caution": "The crystal's structure or ground state is in some doubt; see the notes after the results.", "structure": {"cell": {"a": 9.466, "c": 7.713}, "sites": [["Ca", "3a", 0, 0, 0], ["Ni", "9d", 0.5435, 0, 0], ["C", "3b", 0, 0, 0.5], ["C", "9e", 0.4547, 0, 0.5], ["O", "9e", 0.5913, 0, 0.5], ["O", "9e", 0.8643, 0, 0.5], ["O", "18f", 0.0109, 0.2078, 0.1823]], "relaxed_in": "r²SCAN+U (U = 2.4 eV on Ni)", "starting_structure": "a calculated one from the Open Quantum Materials Database"}, "values": {"filled_shells": {"Ni 3d": {"electrons_per_atom": 8.2, "centre_eV": -2.64, "lower_mark_eV": -5.3, "upper_mark_eV": -1.1}, "C 2p": {"electrons_per_atom": 1.4, "centre_eV": -6.71, "lower_mark_eV": -7.7, "upper_mark_eV": -4.5}, "O 2p": {"electrons_per_atom": 4.9, "centre_eV": -3.86, "lower_mark_eV": -8.1, "upper_mark_eV": -1.0}}, "shares_within_0.3_eV_of_the_valence_band_top_percent": {"O 2p": 82, "Ni 3d": 16, "the rest": 2}, "shares_within_0.3_eV_of_the_conduction_band_bottom_percent": {"Ni 3d": 79, "O 2p": 10, "C 2p": 7, "the rest": 3}, "shares_of_the_highest_filled_state_percent": {"O 2p": 84, "Ni 3d": 15, "the rest": 1}, "shares_of_the_lowest_empty_state_percent": {"Ni 3d": 68, "O 2p": 15, "C 2p": 14, "the rest": 2}, "other_spins_edge_below_the_valence_band_top_eV": 0.21, "other_spins_edge_above_the_conduction_band_bottom_eV": 0.17, "top_and_bottom_have_opposite_spins": true}, "ground_state": {"method": "r²SCAN+U", "program": "our DFT code", "energy_above_hull_meV_per_atom": 22, "magnetic_order": "ferrimagnetic", "kind_of_order_is_decided_in_this_method": false}, "notes_on_the_results": {"notes": ["The remaining notes are on the crystal's structure and ground state.", "The magnetic order is undecided, since the lowest states are too close to rank with confidence.", "The gap depends on the order: in r²SCAN+U and on the same k-points, another state, with opposed spins and no net moment, has a gap that is 0.20 eV wider."]}, "run_times": {"this_property": ["Our DFT code, r²SCAN+U single point with density of states, 2 runs (20 atoms, 5×5×5 k-mesh, 10×10×10 k-mesh for the density of states, spin-polarised): 2.4 to 2.8 min each on 16 vCPUs (AMD EPYC).", "Of these, the runs added for the analysis of the shells (methods run: r²SCAN+U) used 45 vCPU-minutes.", "Of these, the runs added for the analysis of the band edges (methods run: r²SCAN+U) used 39 vCPU-minutes.", "A calculation may also rest on runs that weren't added for it."]}}